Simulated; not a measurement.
{"formula": "BaSrZrSnO6", "space_group": "F-43m", "property": "Mössbauer parameters", "of": {"nucleus": "119Sn"}, "method": {"name": "r²SCAN", "program": "dft", "known_error": "In our tests its isomer shifts missed 27 measured ones by 0.12 mm/s on average, and its splittings were typically a quarter off, and too large for tin(II)."}, "notes": ["The parameters are for atoms at rest. Velocities are for the γ ray of 23.87 keV.", "The isomer shift is against CaSnO₃ or SnO₂, from the density at the nucleus by a straight line that is fitted to the measured shifts of 27 sites. How well it ranks similar crystals hasn't been tested.", "The values leave out spin–orbit coupling.", "The remaining notes are on the crystal's structure and ground state.", "The gap in r²SCAN is typically 20 to 30% too narrow, by our tests."], "structure": {"cell": {"a": 8.27}, "sites": [["Ba", "4a", 0, 0, 0], ["Sr", "4b", 0.5, 0.5, 0.5], ["Zr", "4c", 0.25, 0.25, 0.25], ["Sn", "4d", 0.75, 0.75, 0.75], ["O", "24g", 0.5016, 0.25, 0.25]], "relaxed_in": "r²SCAN", "starting_structure": "a calculated one from the Materials Project"}, "values": {"sites": {"Sn": {"isomer_shift_mm_per_s": 0.02, "quadrupole_splitting_mm_per_s": 0}}}, "ground_state": {"method": "r²SCAN", "program": "dft", "energy_above_hull_meV_per_atom": 20, "magnetic_order": "none"}, "notes_on_the_results": {"notes": ["By Löwdin's projections, Sn's valence shell holds 0.75 s and 1.52 p electrons. These counts move charge from anions to cations, so they compare only between sites with like neighbours, and to about 0.03 electron. In a few test crystals an s electron was worth about +3.6 mm/s of shift, and a p electron −0.4."]}, "run_times": {"this_property": ["r²SCAN single point with electric field gradients (10 atoms, 7×7×7 k-mesh): 6 s on 4 vCPUs (AMD EPYC).", "r²SCAN single point (10 atoms, 7×7×7 k-mesh): 12 s on 4 vCPUs (AMD EPYC).", "Together these used 72 vCPU-seconds."]}}